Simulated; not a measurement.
{"formula": "WMo2Cr3", "space_group": "Cmmm", "property": "optical response and colour of a metal", "method": {"name": "r²SCAN", "program": "dft", "known_error": "In our tests on 21 metals, its reflectance near 633 nm missed the measured one by 4 percentage points in the median, but by 19 to 28 in copper, TiN and AuAl₂, and in an earlier test by 38 in VN."}, "notes": ["The spectrum is that of independent particles, without local fields or spin–orbit coupling. The free electrons' damping isn't calculated, but taken as 0.1 eV. The transitions between bands are smeared by 0.1 eV, and their lifetimes, which would smooth peaks and dips, are left out.", "A reflectance is a flat surface's at normal incidence, and the colour is that of its mirror reflection in daylight. They and ε are means over polarisations. The film is free-standing and has that mean ε, and the sunlight is AM1.5G. The sphere is far smaller than the wavelength, and a value for a range is a mean over photon energy. The dip is the lowest clear local minimum from 390 to 750 nm, and its place is only rough.", "These are the figures of the magnetic order that is given, and can change much with that order. The plasma energy and colour can be far off if the moments are false.", "The lowest plasmon is taken as the first energy at which ε₁ rises through zero with an ε₂ under 2, or under 5 if that zero is sharp. The strongest peak of energy loss can lie far higher. Over 8 eV ε₁ often grazes zero, so the plasmon can be many eV wide, and another zero could have counted. Its energy hasn't been tested against measurement.", "The remaining notes are on the crystal's structure and ground state.", "r²SCAN puts the magnetic metals Cr, Fe and Co too low in energy beside many of their compounds, so one that has been made can seem unstable, most of all where that element is among its competing phases."], "caution": "The crystal's structure or ground state is in some doubt; see the notes after the results.", "structure": {"cell": {"a": 4.258, "b": 12.772, "c": 3.009}, "sites": [["W", "2a", 0, 0, 0], ["Mo", "4i", 0, 0.3335, 0], ["Cr", "2c", 0.5, 0, 0.5], ["Cr", "4j", 0, 0.1669, 0.5]], "relaxed_in": "r²SCAN", "starting_structure": "a calculated one from the Alexandria database"}, "values": {"unscreened_plasma_energy_of_free_electrons_eV": 6.15, "least_unscreened_plasma_energy_over_polarisations_eV": 5.93, "polarisation_of_plasmon_and_onset": "none, as they are those of the mean ε", "lowest_plasmon_eV": 11.37, "interband_onset_eV": null, "reflectance_percent": {"450 nm": 58, "550 nm": 61, "633 nm": 60, "650 nm": 60}, "permittivity_at_633_nm": {"ε1": 7.0, "ε2": 35}, "dip_in_reflectance": {"wavelength_nm": 430, "reflectance_percent": 57}, "interband_ε2": {"0.5 eV": 21, "0.75 eV": 26, "1 eV": 27, "1.25 eV": 52, "1.5 eV": 42, "2 eV": 35, "3 eV": 29, "5 eV": 17}, "colour_CIELAB": {"L*": 82, "a*": -2, "b*": 2, "C*": 3}, "sunlight_absorbed_by_an_opaque_piece_percent": 37, "daylight_through_a_10_nm_film_percent": 11, "width_of_hyperbolic_range_eV": 0.0, "absorption_of_a_small_sphere_in_water_um2_per_um3": {"400 to 700 nm": 8.0, "700 to 1350 nm": 3.3}, "mean_interband_ε2_from_800_to_2500_nm": 35}, "ground_state": {"method": "r²SCAN", "program": "dft", "energy_above_hull_meV_per_atom": 171, "magnetic_order": "ferrimagnetic"}, "notes_on_the_results": {"notes": ["The free electrons' plasma energy is 6.15 eV (6.3 along a, 5.9 along b and 6.2 along c). The mean ε₁ first rises through zero at 0.92 eV, but with an ε₂ of 29 that is too damped to count as a plasmon. The lowest zero that is sharp, or has little loss, is the plasmon at 11.37 eV.", "Up to 8 eV, the mean ε₂ of the transitions between bands has a local peak of 54 at 1.3 eV. It is already over 1 at 0.3 eV, the lowest energy that is looked at, so no onset is given. A clear window, in which it stays under 1 just above the plasmon, is looked for only where the plasmon lies under 5 eV.", "The absorption of a small sphere of it in water has no strong, clear peak between 0.5 and 5 eV, but rises to 23 μm² per μm³ by 5 eV. The sphere's plasmon needs ε₁ near −3.5 and a small ε₂.", "The remaining notes are on the crystal's structure and ground state.", "DFT often gives a metal weak moments that the real one lacks, so this one's may not be real."]}, "run_times": {"this_property": ["r²SCAN single point with independent-particle optics (6 atoms, 1,080 k-points, 540-point k-mesh for the optics, 103 bands, k·p interpolation between the k-points, spin-polarised): 3.8 min on 4 vCPUs (AMD EPYC)."]}}